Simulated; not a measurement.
{"formula": "V4ZnC2As", "space_group": "P-6m2", "property": "plasma frequency and Fermi velocity", "method": {"name": "r²SCAN", "program": "The DFT code and BoltzTraP2 26.3.1", "known_error": "In our tests on 28 metals, its plasma frequencies missed the measured ones by 13% in the median and were mostly too high, most of all in the magnets Fe and FeSn, at 1.7 and 2.6 times the measured."}, "notes": ["BoltzTraP2 interpolated the bands from 208 irreducible k-points. The sums over the Fermi surface are at 300 K, without spin–orbit coupling. The plasma frequency is Drude's, unscreened. All electrons are taken to have one mean free path λ, which isn't calculated. Correlations that make electrons heavier are left out."], "structure": {"cell": {"a": 3.013, "c": 12.049}, "sites": [["V", "2g", 0, 0, 0.3509], ["V", "2h", "1/3", "2/3", 0.1752], ["Zn", "1a", 0, 0, 0], ["C", "2i", "2/3", "1/3", 0.2587], ["As", "1d", "1/3", "2/3", 0.5]], "relaxed_in": "r²SCAN", "starting_structure": "a calculated one from the Open Quantum Materials Database"}, "values": {"plasma_frequency_eV": 2.55, "rms_fermi_velocity_1e5_m_per_s": 2.46, "resistivity_times_mean_free_path_1e-16_ohm_m2": 20.4, "lowest_plasma_frequency_eV": 2.44, "highest_plasma_frequency_eV": 2.77, "resistivity_times_mean_free_path_along_best_axis_1e-16_ohm_m2": 18.3, "resistivity_times_mean_free_path_along_worst_axis_1e-16_ohm_m2": 21.7}, "ground_state": {"method": "r²SCAN", "program": "dft", "energy_above_hull_meV_per_atom": 54, "magnetic_order": "none"}, "notes_on_the_results": {"notes": ["The plasma frequency is 2.44 eV in the ab plane and 2.77 along c, with a root mean square of 2.55. On their own k-mesh, these sums have 0.49 states per eV and atom at the Fermi level.", "The resistivity times λ is 21.7 × 10⁻¹⁶ Ω m² in the ab plane and 18.3 along c, with a harmonic mean of 20.4."]}, "run_times": {"this_property": ["r²SCAN single point with band energies, 2 runs (8 atoms, 676 k-points): 17 s (bands at 81 k-points) and 24 s (bands at 208 k-points) on 4 vCPUs (AMD EPYC).", "r²SCAN single point with band energies (8 atoms, 676 k-points, bands at 320 k-points): 16 s on 16 vCPUs (AMD EPYC).", "BoltzTraP2, band interpolation and Boltzmann transport, 2 runs (8 atoms): 5 s (7 bands, 81 irreducible k-points) and 5 s (6 bands, 208 irreducible k-points) on 4 vCPUs (Intel Xeon).", "Together these used 7.7 vCPU-minutes."]}}